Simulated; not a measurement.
{"formula": "Sb2O3", "space_group": "Pccn", "property": "point defect", "of": {"defect": "Fe on Sb's site"}, "method": {"name": "HSE06 supercell at one k-point, with the atoms held where r²SCAN left them after a search in PBEsol, and corrected for its size", "program": "VASP 6.6.1, with our DFT code for the band gap and the permittivities, and pydefect 0.10.1 for the correction", "known_error": "Twelve levels of V to Ni in five semiconductors, none an oxide or halide, lay 0.2 eV too near the valence band on average and up to 0.75."}, "notes": ["Charges from +1 to −3 were calculated, in a supercell of 80 atoms whose images lie 10.9 Å apart. There, at one mean-value k-point, away from Γ, VASP relaxed 25 defect structures with PBEsol, and then, with r²SCAN, the best at each charge that the defect held. A relaxation stops, often at its first step in the second functional, once it is predicted to gain under 4 meV more in the first or 8 meV in the second, and that gain is counted. One that runs out of steps may have up to 50 meV left. The size correction (after Kumagai and Oba) uses a static permittivity taken as 13 to over 200 by axis. In our DFT code's perturbation theory with r²SCAN a polar vibration is too near zero in frequency to fix the permittivity, and that vibration is taken as real and very soft.", "Only the nearest neighbours are listed, so longer bonds may be left out.", "The remaining notes are on the crystal's structure and ground state.", "The gap in r²SCAN is typically 20 to 30% too narrow, by our tests."], "caution": "Some of these results are doubtful; see the notes after them.", "structure": {"cell": {"a": 5.029, "b": 12.519, "c": 5.438}, "sites": [["Sb", "8e", 0.0465, 0.1274, 0.1786], ["O", "4c", 0.25, 0.25, 0.0247], ["O", "8e", 0.152, 0.0592, 0.8567]], "relaxed_in": "r²SCAN", "starting_structure": "a measured one from the Crystallography Open Database"}, "values": {"host_band_gap_eV": 3.19, "stable_charges": [1, 0, -1, -3], "further_charges_may_be_stable": true, "transition_levels": [{"charges": "+1/0", "above_valence_band_eV": 0.15, "below_conduction_band_eV": 3.04}, {"charges": "0/-1", "above_valence_band_eV": 0.82, "below_conduction_band_eV": 2.37}, {"charges": "-1/-3", "above_valence_band_eV": 3.15, "below_conduction_band_eV": 0.05}]}, "ground_state": {"method": "r²SCAN", "program": "our DFT code", "energy_above_hull_meV_per_atom": 0, "magnetic_order": "none"}, "notes_on_the_results": {"notes": ["VASP then ran HSE06 on five of the defect's structures and on the perfect cell, with the atoms held. Those are the states that were stable in r²SCAN or might become so, with any other spin that lay lowest in PBEsol but that neither of the two could hold, and the hybrid hasn't tested any other charge. The valence-band top is the perfect cell's highest level, moved by r²SCAN's step from its k-point to the true top, and the gap of 3.2 eV is HSE06's by our DFT code. These values leave out spin–orbit coupling, which hardly changes the ground state's gap.", "As the Fermi level rises through the gap, the defect's charge goes from +1 to 0, then −1, then −3. (+1/0) lies 0.15 eV above the valence-band top and 3.04 eV below the conduction-band bottom. (0/−1) lies 0.82 eV above the valence-band top and 2.37 eV below the conduction-band bottom. (−1/−3) lies 3.15 eV above the valence-band top and 0.05 eV below the conduction-band bottom. It takes more than one electron at once, but there the charge −2 lies 0.01 eV higher, so near that a negative U isn't shown.", "Counting from the valence-band top, the study from r²SCAN's energies, in the same gap, has (+1/0) at 0.56 eV; (0/−1) at 1.32 eV; (−1/−2) at 2.91 eV.", "At a charge of −1, with four unpaired electrons and 94% of the atoms' spin on one Fe, it has 3 O at 1.89 to 1.97 Å, where Sb had 3 O at 1.99 to 2.03 Å, and lies 0.7 Å off the site. At a charge of 0, with three unpaired electrons and 95% of the atoms' spin on one Fe, it has 4 O at 1.77 to 1.95 Å, where Sb had 3 O at 1.99 to 2.03 Å, and lies 1.0 Å off the site. At a charge of −3, with four unpaired electrons and 92% of the atoms' spin on one Fe, it has 3 O at 1.91 to 2.03 Å, where Sb had 3 O at 1.99 to 2.03 Å, and lies 1.0 Å off the site, and one O atom has moved 0.9 Å off its site. At a charge of +1, with four unpaired electrons and 89% of the atoms' spin on one Fe, it has 4 O at 1.75 to 1.89 Å, where Sb had 3 O at 1.99 to 2.03 Å, and lies 0.9 Å off the site.", "At a charge of −1, HSE06 leaves a force of 0.8 eV/Å, net of any in the perfect cell, on an atom, so that state might gain up to some tenths of an eV by relaxing.", "Where Fe has a partly filled d or f shell, its levels are less sure, since its structures and spins come from semilocal functionals, and a hybrid too can misplace such a shell. That near the conduction-band bottom, and at so high a charge, (−1/−3) may not lie in the gap at all, given the error of the correction for the cell's size.", "In r²SCAN another spin lay about as low at a charge of 0. The hybrid may not have been run with that spin, so such a charge may be more stable than it seems here.", "The study in r²SCAN doesn't count a charge of −3, since a carrier is too loosely held there. By that study one electron traps itself in the perfect crystal, and gains 0.21 eV. So the last electron may belong or pass to the host, and that charge may not be stable. HSE06 often makes so wide a gap too narrow, by a few tenths of an eV or, in the widest, by over 2 eV, so levels may lie further from one edge or both than is given, and one just inside the true gap may be missed.", "Another form of this crystal is 2 meV per atom lower, so this one may be unstable to a distortion that this supercell can't hold."]}, "run_times": {"this_property": ["Our DFT code, r²SCAN single point, 2 runs (20 atoms): 15 s (36 k-points) and 28 s (120 k-points) on 4 vCPUs (AMD EPYC).", "Our DFT code, HSE06 single point (20 atoms, 36 k-points): 77 s on 16 vCPUs (AMD EPYC).", "Our DFT code, r²SCAN single point with band energies (20 atoms, 64 k-points, bands at 4 k-points): 23 s on 4 vCPUs (AMD EPYC).", "Our DFT code, r²SCAN DFPT Γ-point phonons, permittivity and Born charges with their ground state (20 atoms, 48 k-points, further k-points of its own for the field's response): 67 s on 16 vCPUs (AMD EPYC).", "Our DFT code, r²SCAN DFPT Γ-point phonons with their ground state (20 atoms, 160 k-points): 1.9 min on 16 vCPUs (AMD EPYC).", "pydefect, finite-size charge corrections, 29 runs: 3 to 4 s each on 4 vCPUs, summing to 97 s.", "Its runs, timed or not, include those on the perfect crystal, and the semilocal search for the defect's structures."]}}